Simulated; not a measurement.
{"formula": "Rh3IrGa4", "space_group": "P4/mmm", "property": "plasma frequency and Fermi velocity", "method": {"name": "r²SCAN", "program": "The DFT code and BoltzTraP2 26.3.1", "known_error": "In our tests on 28 metals, its plasma frequencies missed the measured ones by 13% in the median and were mostly too high, most of all in the magnets Fe and FeSn, at 1.7 and 2.6 times the measured."}, "notes": ["BoltzTraP2 interpolated the bands from 1152 irreducible k-points. The sums over the Fermi surface are at 300 K, without spin–orbit coupling. The plasma frequency is Drude's, unscreened. All electrons are taken to have one mean free path λ, which isn't calculated. Correlations that make electrons heavier are left out."], "structure": {"cell": {"a": 4.261, "c": 5.999}, "sites": [["Rh", "1a", 0, 0, 0], ["Rh", "1b", 0, 0, 0.5], ["Rh", "1c", 0.5, 0.5, 0], ["Ir", "1d", 0.5, 0.5, 0.5], ["Ga", "4i", 0, 0.5, 0.2483]], "relaxed_in": "r²SCAN", "starting_structure": "a calculated one from the Alexandria database"}, "values": {"plasma_frequency_eV": 5.05, "rms_fermi_velocity_1e5_m_per_s": 5.86, "resistivity_times_mean_free_path_1e-16_ohm_m2": 14.4}, "ground_state": {"method": "r²SCAN", "program": "dft", "energy_above_hull_meV_per_atom": 0, "magnetic_order": "none"}, "notes_on_the_results": {"notes": ["On their own k-mesh, these sums have 0.39 states per eV and atom at the Fermi level.", "The resistivity times λ is 14.3 × 10⁻¹⁶ Ω m² in the ab plane and 14.8 along c, with a harmonic mean of 14.4."]}, "run_times": {"this_property": ["r²SCAN single point with band energies, 2 runs (8 atoms, 392 k-points): 13 s (bands at 75 k-points) and 16 s (bands at 189 k-points) on 4 vCPUs (AMD EPYC).", "r²SCAN single point with band energies, 5 runs (8 atoms, 392 k-points): from 10 s (bands at 432 k-points) to 16 s (bands at 1,152 k-points) on 16 vCPUs (AMD EPYC), summing to 63 s.", "BoltzTraP2, band interpolation and Boltzmann transport, 4 runs (8 atoms, 7 bands): from 13 s (432 irreducible k-points) to 23 s (1,152 irreducible k-points) on 4 vCPUs (AMD EPYC), summing to 67 s.", "Together these used 23 vCPU-minutes."]}}